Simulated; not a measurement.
{"formula": "AgAu2", "space_group": "Cmcm", "property": "electric field gradients and quadrupole couplings", "method": {"name": "r²SCAN", "program": "dft", "known_error": "These runs use's own PAW data, which differ from the ground state's."}, "notes": ["The gradients are for atoms at rest. Vzz is the tensor's principal value of largest size. A coupling is the size of eQVzz/h, for the isotope's tabulated quadrupole moment Q (Stone, IAEA, INDC(NDS)-0833, 2021). A site's number counts its element's sites in the structure's order.", "Spin–orbit coupling is left out, which can move the gradients at and beside Au. In our tests it moved some heavy elements' by next to nothing, and Bi's in Bi₂Se₃ by over half."], "caution": "Some of these results are doubtful; see the notes after them.", "structure": {"cell": {"a": 4.113, "b": 12.348, "c": 4.117}, "sites": [["Ag", "4c", 0, 0.0834, 0.25], ["Au", "4c", 0, 0.4177, 0.25], ["Au", "4c", 0, 0.7493, 0.25]], "relaxed_in": "r²SCAN", "starting_structure": "a calculated one from the Alexandria database"}, "values": {"sites": {"Ag": {"Vzz_1e21_V_per_m2": -1.2, "asymmetry": 0.28}, "Au1": {"Vzz_1e21_V_per_m2": 4.06, "asymmetry": 0.61, "Vzz_axis": "along a", "isotope": "197Au", "quadrupole_coupling_size_MHz": 53.7, "highest_NQR_line_MHz": 28.5}, "Au2": {"Vzz_1e21_V_per_m2": 2.55, "asymmetry": 0.19, "Vzz_axis": "along b", "isotope": "197Au", "quadrupole_coupling_size_MHz": 33.7, "highest_NQR_line_MHz": 16.9}}}, "ground_state": {"method": "r²SCAN", "program": "dft", "energy_above_hull_meV_per_atom": 3, "magnetic_order": "none"}, "notes_on_the_results": {"notes": ["By Löwdin's projections in the DFT code, Au1's d orbitals hold 9.79 electrons, and dxy + dx²−y² − (dxz + dyz)/2 − dz² is −0.01, with z along the axis of Vzz; Au2's d orbitals hold 9.79 electrons, and dxy + dx²−y² − (dxz + dyz)/2 − dz² is −0.01, with z along the axis of Vzz. These counts move charge from anions to cations, so they compare only between sites with like neighbours, and to about 0.03 electron. A positive imbalance makes Vzz more positive, but uneven p orbitals, which aren't counted, often outweigh it.", "The gradient at Au1 and Au2 is less sure than the known error says. Those of linear gold(I) were 11 to 38% too small, and those of square-planar gold(III) up to 1.9 mm/s off, most of all where the measured one is near zero.", "At Ag, a coarser mesh of k-points may change the gradient by up to a quarter, or by 0.04 × 10²¹ V/m² where it is small."]}, "run_times": {"this_property": ["r²SCAN single point with electric field gradients (6 atoms, 3,900 k-points): 2.2 min on 4 vCPUs (Intel Xeon).", "r²SCAN single point with electric field gradients on a coarser k-mesh as a check (6 atoms, 1,920 k-points): 69 s on 4 vCPUs (Intel Xeon).", "r²SCAN single point (6 atoms, 768 k-points): 32 s on 4 vCPUs (AMD EPYC).", "Together these used 16 vCPU-minutes."]}}